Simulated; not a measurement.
{"formula": "GeAs4Te7", "space_group": "P-3m1", "property": "band gap", "method": {"name": "HSE06, without phonons or spin–orbit coupling, but for the values that name the coupling", "program": "dft"}, "notes": ["HSE06's band edges were sought on its k-mesh, at points where the ground state's bands lie at or near their edges, and where its own levels pointed to a narrower gap. So a place that symmetry doesn't fix is usually taken from those bands, and is only rough.", "The change that spin–orbit coupling makes to the gap is from HSE06 made self-consistent with it.", "The gap with the coupling is the one to compare with measurement.", "In our tests on 16 gaps under 4 eV, HSE06 with the coupling was 0.2 eV narrower than measured on average, and it can be 1 eV narrower in an ionic crystal.", "Coordinates of k are in the reciprocal axes of the conventional cell.", "The remaining notes are on the crystal's structure and ground state.", "The ground state's two gaps alone don't show whether spin–orbit coupling has inverted the bands."], "values": {"band_gap_eV": 0.52, "gap_type": "indirect", "valence_top_at": "near k = (0.01, 0.12, 0.36)", "conduction_bottom_at": "near k = (0.07, 0, 0.26)", "least_direct_gap_eV": 0.62, "least_direct_gap_at": "near k = (0.05, 0.08, 0.15)", "band_gap_with_spin_orbit_eV": 0.28, "least_direct_gap_with_spin_orbit_eV": 0.4}, "structure": {"cell": {"a": 4.076, "c": 23.197}, "sites": [["Ge", "1a", 0, 0, 0], ["As", "2d", "1/3", "2/3", 0.1554], ["As", "2d", "1/3", "2/3", 0.4211], ["Te", "1b", 0, 0, 0.5], ["Te", "2c", 0, 0, 0.2228], ["Te", "2d", "1/3", "2/3", 0.6471], ["Te", "2d", "1/3", "2/3", 0.9248]], "relaxed_in": "r²SCAN+rVV10", "starting_structure": "a calculated one from the Materials Project"}, "ground_state": {"method": "r²SCAN+rVV10", "program": "dft", "energy_above_hull_meV_per_atom": 21, "band_gap_eV": 0.33, "band_gap_with_spin_orbit_eV": 0.14, "magnetic_order": "none"}, "notes_on_the_results": {"notes": ["At their nearest, the two edges' k-points lie 0.14 Å⁻¹ apart."], "on_the_method": {"known_error": "In our tests on 27 semiconductors to which it gave under 1 eV, HSE06 missed the measured gap by 0.2 eV on average."}}, "run_times": {"this_property": ["HSE06 single point with band energies, 2 runs (12 atoms): 2.6 min (27 k-points, bands at 8 k-points) and 5.0 min (98 k-points, bands at 7 k-points) on 16 vCPUs.", "HSE06+SOC single point with band energies, 2 runs (12 atoms, 27 k-points): 5.6 min (bands at 5 k-points) and 5.7 min (bands at 3 k-points) on 16 vCPUs.", "Together these used 5.1 vCPU-hours."]}}